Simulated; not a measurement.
{"formula": "Mg3SbN", "space_group": "Pm-3m", "property": "orbital make-up of the electronic states", "method": {"name": "r²SCAN, with Löwdin's projections of the states", "program": "our DFT code", "known_error": "In our tests on 61 crystals, our DFT code and VASP agreed within 0.05 eV on a centre and 1 point on a share nine times in ten, but another choice of orbitals often changes a share by 10 to 60% of itself, and typically moves a centre by 0.1 eV, or by 0.3 for an early metal's d and 0.7 for a metal's p."}, "notes": ["Our DFT code projects the states on free atoms' orbitals, made orthogonal by Löwdin's method, and our own script averages over energy, so counts and shares are approximate.", "A shell's centre is the mean energy of the middle 80% of its filled states, over all its element's atoms, and its marks are the means around their 10% and 90% points. Its count includes its share of the bonds, so a formally empty shell has one too.", "What a shell has below the lowest energy that is counted, as in the 2s bands of N, O and F, is left out, so its count can be short.", "Energies are from the valence-band top, and states are counted down to −12 eV, or −17 for Sb 5s. A shell may have gaps between its marks, so its centre is a mean and needn't be a level. Weight in a distant band can pull a mark far out, and the centre too.", "The shares of the highest filled and the lowest empty state are means over any states that are degenerate with them. Those within 0.3 eV can differ, since a flatter band nearby can outweigh that state.", "These states are calculated without spin–orbit coupling, which would split Sb 5p.", "The remaining notes are on the crystal's structure and ground state.", "The gap in r²SCAN is typically 20 to 30% too narrow, by our tests.", "With spin–orbit coupling a gap in r²SCAN is usually too narrow, so it needn't be nearer the real one than the gap without."], "caution": "Some of these results are doubtful; see the notes after them.", "structure": {"cell": {"a": 4.344}, "sites": [["Mg", "3c", 0, 0.5, 0.5], ["Sb", "1a", 0, 0, 0], ["N", "1b", 0.5, 0.5, 0.5]], "relaxed_in": "r²SCAN", "starting_structure": "a calculated one from the Materials Project"}, "values": {"filled_shells": {"Sb 5s": {"electrons_per_atom": 1.8, "centre_eV": -9.33, "lower_mark_eV": -9.9, "upper_mark_eV": -5.6}, "Sb 5p": {"electrons_per_atom": 5.0, "centre_eV": -2.39, "lower_mark_eV": -5.0, "upper_mark_eV": -0.7}, "N 2p": {"electrons_per_atom": 5.0, "centre_eV": -2.94, "lower_mark_eV": -4.8, "upper_mark_eV": -1.0}}, "shares_within_0.3_eV_of_the_valence_band_top_percent": {"Sb 5p": 64, "N 2p": 31, "the rest": 5}, "shares_within_0.3_eV_of_the_conduction_band_bottom_percent": {"N 2p": 2, "Sb 5p": 2, "the rest": 96}, "shares_of_the_highest_filled_state_percent": {"Sb 5p": 66, "N 2p": 32, "the rest": 2}, "shares_of_the_lowest_empty_state_percent": {"the rest": 100}}, "ground_state": {"method": "r²SCAN", "program": "our DFT code", "energy_above_hull_meV_per_atom": 0, "magnetic_order": "none"}, "notes_on_the_results": {"notes": ["The rest of the states lies in shells that aren't named, such as most elements' outer s, or in no orbital, as between the atoms. At the conduction-band bottom it is so large that the named shells are a poor description. Most metals' empty p shells aren't projected on, so their neighbours' counts and shares take in part of that weight."]}, "run_times": {"this_property": ["Our DFT code, r²SCAN single point with density of states (5 atoms, 6×6×6 k-mesh, 13×13×13 k-mesh for the density of states): 5 s on 4 vCPUs (AMD EPYC)."]}}